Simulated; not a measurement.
{"formula": "Cu2FeO2(BO3)", "space_group": "P2_1/c", "property": "relaxed structure and formation energy", "method": {"name": "r²SCAN+U (U = 3 eV on Cu and 2.5 eV on Fe)", "program": "dft", "known_error": "On oxides, oxysalts and halides of mono- and divalent Cu in our tests, each left out of the fit of its elements' energies, it missed measured formation enthalpies by 0.02 eV per atom on average. Its competing phases and elements may have used any of our builds. Put on one zero, their energies agreed within 0.13 meV per atom in nine of ten, but about one magnetic run in fifty ended in another state."}, "notes": ["The hull is built from a list of measured and predicted phases of these elements, in the same method. Most of those were relaxed by a learned potential and then loosely by DFT, which in a few left the potential's cell as it was.", "The energies of the metals with a U, and of O₂, F₂ and Cl₂, each have a shift that is fitted to measured formation enthalpies.", "A label such as Cu1 counts that element's sites, in the structure's order.", "The formation energy is relative to Cu's fitted energy, Fe's fitted energy, α-rhombohedral B and O₂'s fitted energy.", "Our list of phases has no other structure of this formula, so none was compared.", "A non-collinear magnetic order, of which none was calculated, may be lower.", "Its gap is called direct or indirect in the zone of the magnetic cell, which is twice as large as the crystal's primitive cell and folds its bands.", "In our tests on ten oxides and oxychlorides of divalent Cu, the gap in r²SCAN with a U missed measured ones by 0.4 eV on average, and was from 1.0 too narrow to 0.4 too wide.", "r²SCAN+U can choose the wrong magnetic order, or give one to a crystal that really has none.", "Where Cu is beyond divalent, the gap and the moments can be false: r²SCAN with a U gave both to LaCuO₃, whose films are paramagnetic metals (Wang et al., arXiv:2504.07369, 2025)."], "caution": "Some of these results are doubtful; see the notes after them.", "structure": {"cell": {"a": 3.084, "b": 12.074, "c": 9.545, "beta": 96.68}, "sites": [["Cu", "2a", 0, 0, 0], ["Cu", "2d", 0.5, 0, 0.5], ["Cu", "4e", 0.0622, 0.2211, 0.4879], ["Fe", "4e", 0.43, 0.6193, 0.2681], ["B", "4e", 0.4527, 0.6326, 0.7365], ["O", "4e", 0.0201, 0.1458, 0.097], ["O", "4e", 0.1077, 0.0882, 0.3691], ["O", "4e", 0.3671, 0.7325, 0.6712], ["O", "4e", 0.4599, 0.5377, 0.6572], ["O", "4e", 0.4629, 0.1304, 0.6194]], "relaxed_in": "r²SCAN+U (U = 3 eV on Cu and 2.5 eV on Fe)", "before_relaxation": {"source": "a calculated one from the Materials Project", "space_group": "P2_1/c", "cell": {"a": 3.135, "b": 12.189, "c": 9.651, "beta": 97.67}, "sites": [["Cu", "2a", 0, 0, 0], ["Cu", "2d", 0.5, 0, 0.5], ["Cu", "4e", 0.0449, 0.2225, 0.4905], ["Fe", "4e", 0.4444, 0.6178, 0.2655], ["B", "4e", 0.4519, 0.6336, 0.7368], ["O", "4e", 0.0087, 0.1451, 0.0993], ["O", "4e", 0.1018, 0.088, 0.3729], ["O", "4e", 0.3829, 0.7337, 0.6716], ["O", "4e", 0.4469, 0.538, 0.6599], ["O", "4e", 0.4623, 0.1309, 0.6191]]}}, "values": {"formation_energy_eV_per_atom": -1.573, "energy_above_hull_meV_per_atom": 19, "band_gap_eV": 1.69, "gap_is_direct": false, "least_direct_gap_eV": 1.72, "density_g_per_cm3": 5.15, "volume_Å3_per_atom": 9.8, "magnetic_order": "antiferromagnetic", "kind_of_order_is_decided_in_this_method": true, "net_moment_μB_per_formula_unit": 0.0, "dimensions_of_bonding": 3, "is_polar": false, "nearest_neighbours_Å": {"B–O": 1.37, "Cu–O": 1.93, "Fe–O": 2.01}, "neighbours": {"Cu1": "6 O (4 at 1.99 and 2 at 2.41 Å) [CuO₆ octahedron, uneven bonds, angles 82 to 98°]", "Cu2 and Cu3": "6 O (4 at 1.93 to 1.99 and 2 at 2.52 to 2.60 Å)", "Fe": "6 O at 2.01 to 2.08 Å [FeO₆ octahedron, angles 80 to 100°]", "B": "3 O (2 at 1.37 and 1 at 1.38 Å)", "O1": "2 Cu at 1.93 and 1.99 Å and 2 Fe at 2.03 Å", "O2": "3 Cu (1 at 1.95, 1 at 1.98 and 1 at 2.60 Å) and 2 Fe at 2.02 and 2.08 Å", "O3 and O4": "1 B at 1.37 to 1.38 Å, 2 Cu (1 at 1.98 to 1.99 and 1 at 2.41 to 2.52 Å) and 1 Fe at 2.01 to 2.04 Å", "O5": "1 B at 1.37 Å and 3 Cu (1 at 1.95, 1 at 1.99 and 1 at 2.59 Å)"}, "shortest_distances_of_other_pairs_Å": {"Cu–Fe": 2.97, "Cu–Cu": 2.99, "Fe–Fe": 3.08}, "lowest_mixture_of_other_formulas": [{"formula": "CuB2O4", "space_group": "I-42d", "share_of_atoms": 0.389, "formation_energy_eV_per_atom": -2.182, "structure_is_from": "the Materials Project"}, {"formula": "CuO", "space_group": "C2/c", "share_of_atoms": 0.333, "formation_energy_eV_per_atom": -0.813, "structure_is_from": "the Materials Project"}, {"formula": "Fe2O3", "space_group": "R-3c", "share_of_atoms": 0.278, "formation_energy_eV_per_atom": -1.703, "structure_is_from": "the Materials Project"}], "energy_above_that_mixture_meV_per_atom": 19}, "notes_on_the_results": {"notes": ["DFT reaches this structure both by itself and after a learned potential has taken the relaxation's first steps. No distortion of lower symmetry was looked for, except any that an order of spins or orbitals brings, so the crystal may be unstable against one.", "Through its 6 O, Cu1 shares edges with 2 Cu and 4 Fe, and corners with 2 Cu (Cu–O–Cu 119°) and 4 B. Through its 6 O, Cu2 shares edges with 6 Cu and 2 Fe, and corners with 4 Fe and 2 B. Through its 6 O, Cu3 shares edges with 4 Cu and 2 Fe, and corners with 1 Cu (Cu–O–Cu 119°), 2 Fe and 4 B. Through its 6 O, Fe shares edges with 5 Cu and 2 Fe, and corners with 4 Cu and 2 B. Through its 3 O, B shares corners with 7 Cu and 2 Fe.", "The relaxed crystal is itself among the listed phases, one from OQMD.", "In its magnetic order, a distortion shifts atoms by up to 0.02 Å, which is averaged out in the structure that is given.", "Occupations of the d shells' natural orbitals, out of 1 for each spin, with U = 3 eV on Cu and 2.5 eV on Fe: Cu1, majority 1.00 × 3, 0.99 × 2 and minority 1.00 × 3, 0.99, 0.33; Cu2, majority 1.00 × 3, 0.99, 0.98 and minority 1.00 × 3, 0.98, 0.36; Cu3, majority 1.00 × 3, 0.99 × 2 and minority 1.00 × 3, 0.98, 0.33; Fe, majority 1.00 × 3, 0.99 × 2 and minority 0.28, 0.26, 0.08 × 2, 0.06.", "The electrons with a U may settle in several states, and this is the lowest that a search found in this cell."]}, "run_times": {"relaxation_and_ground_state": ["The learned potential PET-OMat, first guess at the structure, which DFT may not use (36 atoms): 13 s on 4 vCPUs (AMD EPYC).", "r²SCAN+U single point, 5 runs (spin-polarised): from 35 s (36 atoms, 24 k-points) to 5.7 min (36 atoms, 108 k-points) on 4 vCPUs, summing to 12 min.", "r²SCAN+U single point, 4 runs (spin-polarised): from 16 s (36 atoms, 24 k-points) to 1.8 min (72 atoms, 60 k-points) on 16 vCPUs, summing to 2.8 min.", "r²SCAN+U single point, 2 runs (spin-polarised): 4 s (36 atoms, 108 k-points) and 9 s (72 atoms, 60 k-points) on one H100 GPU.", "r²SCAN+U search for the lowest filling of the orbitals, 3 runs (spin-polarised, light settings): from 2.7 min to 5.2 min (both of those: 36 atoms, 10 k-points) on 4 vCPUs, summing to 11 min.", "r²SCAN+U relaxation (36 atoms, 24 k-points, spin-polarised, 7 steps): 6 s on one H100 GPU.", "r²SCAN+U relaxation (36 atoms, 16 k-points, spin-polarised, 5 steps): 50 s on 4 vCPUs (Intel Xeon 6975P-C).", "r²SCAN+U relaxation, 3 runs (spin-polarised, 6 steps): from 27 s (36 atoms, 24 k-points) to 77 s (72 atoms, 12 k-points) on 16 vCPUs (AMD EPYC), summing to 2.9 min.", "r²SCAN+U single point (36 atoms, 24 k-points, light settings): 19 s on 4 vCPUs (AMD EPYC).", "r²SCAN+U single point, 33 runs (spin-polarised, light settings): from 15 s (36 atoms, 40 k-points) to 61 s (72 atoms, 24 k-points) on 16 vCPUs (AMD EPYC), summing to 18 min.", "r²SCAN+U single point with band energies (72 atoms, 60 k-points, bands at 64 k-points, spin-polarised): 4.0 min on 16 vCPUs (AMD EPYC).", "r²SCAN+U single point with band energies (72 atoms, 60 k-points, bands at 10 k-points, spin-polarised): 8 s on one H100 GPU.", "Together these used 9.0 vCPU-hours and 26 s of an H100."]}}